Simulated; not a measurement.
{"series": "Exchange of hydroxide, oxide or water for L, with a charge of 0, to give Si(IV) with 2 × L, at a net charge of −1", "what_changes": "the ligand L", "about": "These values are gathered from the members' own records, and the series may have further members that aren't given here. A pair of members is compared in the methods that have both. The methods disagree on it if two put it in opposite orders, each by more than any stated margin, and it's otherwise too close to tell if one is within that margin. Signs are counted likewise. A percentage is null where the mean size is within the margin. Agreement between methods doesn't show that they're right.", "quantities": [{"quantity": "log₁₀ K of exchange, with 12 outer waters", "methods_and_checks": ["Single points in def2-TZVPD and SMD water, with any CCSD(T) in a local approximation (DLPNO) and near its basis limit, on B3LYP-D4's structures and vibrations of the lowest forms that a learned potential proposed, at 25 °C. Any CCSD(T) has ωB97M-V's outer waters. All methods share their arrangements, which scatter by about 6 kJ/mol a solute, so small differences between members may be chance. We found too few measured constants of this sort to check it. As a rough guide, this is the check of our binding constants. Against 553 binding constants that were measured, or follow from measured constants, ωB97M-V's values with 12 outer waters were 2.5 powers of ten off on average (50% of their mean size), with a mean error of +1.8."], "members": [{"member": "acetate, as C₂H₄O₂", "note": "[Si(C₂H₃O₂)(OH)₄]⁻ + C₂H₄O₂ ⇌ [Si(C₂H₃O₂)₂(OH)₃]⁻ + H₂O.", "ωB97M-V": 1.9, "PBE0-D3(BJ)": 1.5, "r²SCAN-D4": 1.3, "CCSD(T)": 2.0}, {"member": "catecholate, as C₆H₆O₂", "note": "[Si(C₆H₄O₂)(OH)₃]⁻ + C₆H₆O₂ ⇌ [Si(C₆H₄O₂)₂(OH)]⁻ + 2 H₂O.", "ωB97M-V": 2.9, "PBE0-D3(BJ)": 4.2, "r²SCAN-D4": 2.3, "CCSD(T)": 3.5}, {"member": "fluoride, as HF", "note": "[SiF(OH)₄]⁻ + HF ⇌ [SiF₂(OH)₃]⁻ + H₂O.", "ωB97M-V": 5.8, "PBE0-D3(BJ)": 5.6, "r²SCAN-D4": 4.9, "CCSD(T)": 5.8}, {"member": "glycinate, as C₂H₅NO₂", "note": "[Si(C₂H₄NO₂)(OH)₄]⁻ + C₂H₅NO₂ ⇌ [Si(C₂H₄NO₂)₂(OH)₃]⁻ + H₂O.", "ωB97M-V": -4.8, "PBE0-D3(BJ)": -5.2, "r²SCAN-D4": -6.1, "CCSD(T)": -4.7}, {"member": "malonate, as C₃H₄O₄", "note": "[Si(C₃H₂O₄)(OH)₃]⁻ + C₃H₄O₄ ⇌ [Si(C₃H₂O₄)₂(OH)(H₂O)]⁻ + H₂O.", "ωB97M-V": 2.9, "PBE0-D3(BJ)": 1.7, "r²SCAN-D4": 1.2, "CCSD(T)": 2.0}, {"member": "oxalate, as C₂H₂O₄", "note": "[Si(C₂O₄)(OH)₃]⁻ + C₂H₂O₄ ⇌ [Si(C₂O₄)₂(OH)(H₂O)]⁻ + H₂O.", "ωB97M-V": 3.5, "PBE0-D3(BJ)": 3.8, "r²SCAN-D4": 2.6, "CCSD(T)": 3.2}, {"member": "silicate, as H₄SiO₄", "note": "[Si(H₂SiO₄)(OH)₃]⁻ + H₄SiO₄ ⇌ [Si(H₂SiO₄)(H₃SiO₄)(OH)₂]⁻ + H₂O.", "ωB97M-V": 3.9, "PBE0-D3(BJ)": 3.7, "r²SCAN-D4": 2.9, "CCSD(T)": 4.1}], "agreement": {"margin": 0.5, "all methods": {"on_each_member's_sign": {"agree": 7, "disagree": 0}, "on_each_pair's_order": {"agree": 16, "disagree": 0, "too_close_to_tell": 5}}, "PBE0-D3(BJ) against ωB97M-V": {"on_each_member's_sign": {"agree": 7, "disagree": 0}, "on_each_pair's_order": {"agree": 16, "disagree": 0, "too_close_to_tell": 5}, "mean_difference": -0.114, "mean_absolute_difference_as_percent_of_the_mean_size": 15.6, "mean_absolute_difference_in_changes_between_members_as_percent_of_their_mean_size": 25.0}, "r²SCAN-D4 against ωB97M-V": {"on_each_member's_sign": {"agree": 7, "disagree": 0}, "on_each_pair's_order": {"agree": 17, "disagree": 0, "too_close_to_tell": 4}, "mean_difference": -1.0, "mean_absolute_difference_as_percent_of_the_mean_size": 27.2, "mean_absolute_difference_in_changes_between_members_as_percent_of_their_mean_size": 13.2}, "CCSD(T) against ωB97M-V": {"on_each_member's_sign": {"agree": 7, "disagree": 0}, "on_each_pair's_order": {"agree": 17, "disagree": 0, "too_close_to_tell": 4}, "mean_difference": -0.0286, "mean_absolute_difference_as_percent_of_the_mean_size": 8.6, "mean_absolute_difference_in_changes_between_members_as_percent_of_their_mean_size": 15.4}}}, {"quantity": "log₁₀ K of exchange, with no outer waters", "methods_and_checks": ["Single points in def2-TZVPD and SMD water, with any CCSD(T) in a local approximation (DLPNO) and near its basis limit, on B3LYP-D4's structures and vibrations of the lowest forms that a learned potential proposed, at 25 °C. Each species' form was chosen by ωB97M-V, allowing for outer waters, and so needn't be its lowest without them, or in another method. We found too few measured constants of this sort to check it. As a rough guide, this is the check of our binding constants. Against 553 binding constants that were measured, or follow from measured constants, ωB97M-V's values with no outer waters were 9.3 powers of ten off on average (185% of their mean size), with a mean error of +9.3."], "members": [{"member": "acetate, as C₂H₄O₂", "note": "[Si(C₂H₃O₂)(OH)₄]⁻ + C₂H₄O₂ ⇌ [Si(C₂H₃O₂)₂(OH)₃]⁻ + H₂O.", "ωB97M-V": 1.0, "PBE0-D3(BJ)": 1.5, "r²SCAN-D4": 1.4, "LC-ωPBE-D3(BJ)": 1.3, "CCSD(T)": 1.2}, {"member": "catecholate, as C₆H₆O₂", "note": "[Si(C₆H₄O₂)(OH)₃]⁻ + C₆H₆O₂ ⇌ [Si(C₆H₄O₂)₂(OH)]⁻ + 2 H₂O.", "ωB97M-V": 4.8, "PBE0-D3(BJ)": 4.8, "r²SCAN-D4": 4.2, "LC-ωPBE-D3(BJ)": 5.4, "CCSD(T)": 5.4}, {"member": "fluoride, as HF", "note": "[SiF(OH)₄]⁻ + HF ⇌ [SiF₂(OH)₃]⁻ + H₂O.", "ωB97M-V": 11.4, "PBE0-D3(BJ)": 11.3, "r²SCAN-D4": 11.8, "LC-ωPBE-D3(BJ)": 11.4, "CCSD(T)": 11.4}, {"member": "glycinate, as C₂H₅NO₂", "note": "[Si(C₂H₄NO₂)(OH)₄]⁻ + C₂H₅NO₂ ⇌ [Si(C₂H₄NO₂)₂(OH)₃]⁻ + H₂O.", "ωB97M-V": -4.4, "PBE0-D3(BJ)": -3.4, "r²SCAN-D4": -4.2, "LC-ωPBE-D3(BJ)": -3.7, "CCSD(T)": -4.3}, {"member": "malonate, as C₃H₄O₄", "note": "[Si(C₃H₂O₄)(OH)₃]⁻ + C₃H₄O₄ ⇌ [Si(C₃H₂O₄)₂(OH)(H₂O)]⁻ + H₂O.", "ωB97M-V": 0.2, "PBE0-D3(BJ)": -0.2, "r²SCAN-D4": 0.0, "LC-ωPBE-D3(BJ)": 0.8, "CCSD(T)": -0.7}, {"member": "oxalate, as C₂H₂O₄", "note": "[Si(C₂O₄)(OH)₃]⁻ + C₂H₂O₄ ⇌ [Si(C₂O₄)₂(OH)(H₂O)]⁻ + H₂O.", "ωB97M-V": 3.7, "PBE0-D3(BJ)": 3.2, "r²SCAN-D4": 3.2, "LC-ωPBE-D3(BJ)": 4.2, "CCSD(T)": 3.3}, {"member": "silicate, as H₄SiO₄", "note": "[Si(H₂SiO₄)(OH)₃]⁻ + H₄SiO₄ ⇌ [Si(H₂SiO₄)(H₃SiO₄)(OH)₂]⁻ + H₂O.", "ωB97M-V": 4.4, "PBE0-D3(BJ)": 5.0, "r²SCAN-D4": 5.0, "LC-ωPBE-D3(BJ)": 5.0, "CCSD(T)": 4.5}], "agreement": {"margin": 0.5, "all methods": {"on_each_member's_sign": {"agree": 6, "disagree": 1}, "on_each_pair's_order": {"agree": 19, "disagree": 1, "too_close_to_tell": 1}}, "PBE0-D3(BJ) against ωB97M-V": {"on_each_member's_sign": {"agree": 6, "disagree": 0, "too_close_to_tell": 1}, "on_each_pair's_order": {"agree": 20, "disagree": 0, "too_close_to_tell": 1}, "mean_difference": 0.157, "mean_absolute_difference_as_percent_of_the_mean_size": 10.4, "mean_absolute_difference_in_changes_between_members_as_percent_of_their_mean_size": 11.8}, "r²SCAN-D4 against ωB97M-V": {"on_each_member's_sign": {"agree": 6, "disagree": 0, "too_close_to_tell": 1}, "on_each_pair's_order": {"agree": 20, "disagree": 0, "too_close_to_tell": 1}, "mean_difference": 0.0429, "mean_absolute_difference_as_percent_of_the_mean_size": 9.7, "mean_absolute_difference_in_changes_between_members_as_percent_of_their_mean_size": 10.0}, "LC-ωPBE-D3(BJ) against ωB97M-V": {"on_each_member's_sign": {"agree": 6, "disagree": 0, "too_close_to_tell": 1}, "on_each_pair's_order": {"agree": 19, "disagree": 0, "too_close_to_tell": 2}, "mean_difference": 0.471, "mean_absolute_difference_as_percent_of_the_mean_size": 11.0, "mean_absolute_difference_in_changes_between_members_as_percent_of_their_mean_size": 4.7}, "CCSD(T) against ωB97M-V": {"on_each_member's_sign": {"agree": 6, "disagree": 0, "too_close_to_tell": 1}, "on_each_pair's_order": {"agree": 20, "disagree": 0, "too_close_to_tell": 1}, "mean_difference": -0.0429, "mean_absolute_difference_as_percent_of_the_mean_size": 7.7, "mean_absolute_difference_in_changes_between_members_as_percent_of_their_mean_size": 9.7}}}, {"quantity": "the product's shortest bond from the centre to that ligand, in Å", "methods_and_checks": ["B3LYP-D4 in C-PCM water, with no outer waters. Each species' form was chosen by ωB97M-V, allowing for outer waters, and so needn't be its lowest without them, or in another method."], "members": [{"member": "acetate, as C₂H₄O₂", "note": "In [Si(C₂H₃O₂)₂(OH)₃]⁻.", "B3LYP-D4": 1.841}, {"member": "catecholate, as C₆H₆O₂", "note": "In [Si(C₆H₄O₂)₂(OH)]⁻.", "B3LYP-D4": 1.718}, {"member": "fluoride, as HF", "note": "In [SiF₂(OH)₃]⁻.", "B3LYP-D4": 1.698}, {"member": "glycinate, as C₂H₅NO₂", "note": "In [Si(C₂H₄NO₂)₂(OH)₃]⁻.", "B3LYP-D4": 1.977}, {"member": "malonate, as C₃H₄O₄", "note": "In [Si(C₃H₂O₄)₂(OH)(H₂O)]⁻.", "B3LYP-D4": 1.768}, {"member": "oxalate, as C₂H₂O₄", "note": "In [Si(C₂O₄)₂(OH)(H₂O)]⁻.", "B3LYP-D4": 1.781}, {"member": "silicate, as H₄SiO₄", "note": "In [Si(H₂SiO₄)(H₃SiO₄)(OH)₂]⁻.", "B3LYP-D4": 1.617}]}]}